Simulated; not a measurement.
{"material": "amorphous In₂O₃ on InP", "family": "amorphous insulators on silicon, germanium and other cubic channels", "design": {"channel": "InP", "host": "In", "guest": null, "share": 0.1, "nitrogen": 0}, "what": "one periodic stack of amorphous In₂O₃ and InP(001), with two interfaces", "formula": "In112O108P40", "method": "A stack is periodic, with two abrupt interfaces on InP(001), and has no native oxide, interlayer, hydrogen or fixed charge. Both of the channel's faces end in In. The insulator has just enough extra anions to take the electrons of the faces' cut bonds. The insulator was melted and quenched between the faces by the learned potential PET-MAD, with every mass set to 25 u, under restraints that keep the channel whole, its back bonds free of anions, the anions apart and the film unpolarised. Then r²SCAN relaxed it for up to about eight steps at one k-point, with the channel's inner planes held, and lined up the two sides by the potentials at their atoms. The insulator's edges are medians over 6 cells of the glass alone, which PET-MAD quenched and r²SCAN relaxed. They are from PBE0 with 1/ε∞ of exact exchange, in one snapshot of PET-MAD's zero-point and 300 K vibrations. The channel's edges are HSE06's at r²SCAN's lattice, with the valence edge raised as spin–orbit coupling raises r²SCAN's. The code is our DFT code, but for the channel's lattice and spin–orbit shift and the glass's ε∞, which are VASP's.", "check_against_measurements": {"summary": "This method failed its check, against internal photoemission from one group on 12 channels and photoemission from seven groups on silicon. Between channels, a change in the insulator's conduction edge over the channel's valence edge was 0.68 eV off (root mean square), where 0.5 was allowed and predicting no change gives 0.70. A change of insulator was 0.69 eV off for electrons, against 0.64, and 0.87 for holes, against 0.92. Without silica, both were about twice as far off as predicting no change. Against internal photoemission, the conduction edges of insulators other than silica lay 0.5 eV too low on silicon, on average, and 0.5 eV too high on germanium. Barriers for holes were 0.7 eV too high on average, and Al₂O₃'s and HfO₂'s on silicon 0.9 to 2.3 eV too high. Nine of the alloy channels weren't compared, SiGe among them. The channel's gap, which the barrier for electrons subtracts, is unchecked, as are the density, the permittivity and the bonds.", "properties": {}}, "caveats": ["The potential feels no long-range field, and it sets where the ions near the interface end up, and so the interface's dipole. Melting eight pairs again in r²SCAN moved their mean barriers by up to 0.7 eV, and the standard errors leave that out.", "A stack has a gap if r²SCAN gives it over 0.3 eV at its one k-point. The others are averaged in, and the mean is unsound if they are the majority.", "By our own rule, a cell is partly crystallised if its cations' strongest Bragg peak is over half a perfect crystal's. Glassy ones have 0.15 to 0.4 of it, and some lie between.", "The hybrid's gaps of these glasses can miss those of real films by about 2 eV either way. Silica's is 9.9 eV against a measured 8.9 (Afanas'ev and Stesmans, 2000)."], "this_stack": {"electron_barrier_ev": null, "hole_barrier_ev": null, "r2scan_gap_at_one_k_point_ev": 0.234}, "mean_of_all_stacks": {"electron_barrier_ev": null, "hole_barrier_ev": null, "percent_with_a_gap": 40.0}, "partly_crystallised": false, "strongest_bragg_peak_of_the_cations": 0.242, "mean_atom_of_the_channel_faces": {"bonds_to_insulator_anions": 2.5, "bonds_to_insulator_cations": 0.125, "bonds_along_the_face": 0.0, "share_with_under_four_bonds": 0.0}, "largest_force_left_ev_angstrom": 0.29, "quench_ps": 13.8, "structure_from_learned_potential": {"lattice_angstrom": [[11.81, 0.0, 0.0], [0.0, 11.81, 0.0], [0.0, 0.0, 33.867]], "sites_fractional": [["In", 0.0368, 0.0347, 0.4426], ["In", 0.2503, 0.2678, 0.4327], ["In", 0.0202, 0.5114, 0.4587], ["In", 0.2548, 0.7502, 0.435], ["In", 0.4689, 0.9939, 0.4336], ["In", 0.7885, 0.2665, 0.4317], ["In", 0.5191, 0.5053, 0.4453], ["In", 0.7642, 0.7507, 0.4354], ["P", 0.1157, 0.394, 0.3953], ["P", 0.369, 0.1323, 0.3891], ["P", 0.1285, 0.881, 0.3932], ["P", 0.3899, 0.621, 0.3948], ["P", 0.6369, 0.3815, 0.3943], ["P", 0.8943, 0.1234, 0.3909], ["P", 0.6274, 0.885, 0.3955], ["P", 0.8903, 0.6205, 0.3957], ["In", 0.0085, 0.2598, 0.349], ["In", 0.2494, 0.9995, 0.3476], ["In", 0.0023, 0.7518, 0.3505], ["In", 0.2539, 0.504, 0.3513], ["In", 0.5082, 0.2571, 0.3502], ["In", 0.7539, 0.0045, 0.3499], ["In", 0.5047, 0.7534, 0.3508], ["In", 0.7578, 0.5079, 0.3501], ["P", 0.125, 0.125, 0.3051], ["P", 0.375, 0.375, 0.3051], ["P", 0.125, 0.625, 0.3051], ["P", 0.375, 0.875, 0.3051], ["P", 0.625, 0.125, 0.3051], ["P", 0.875, 0.375, 0.3051], ["P", 0.625, 0.625, 0.3051], ["P", 0.875, 0.875, 0.3051], ["In", 0.0, 0.0, 0.2615], ["In", 0.25, 0.25, 0.2615], ["In", 0.0, 0.5, 0.2615], ["In", 0.25, 0.75, 0.2615], ["In", 0.5, 0.0, 0.2615], ["In", 0.75, 0.25, 0.2615], ["In", 0.5, 0.5, 0.2615], ["In", 0.75, 0.75, 0.2615], ["P", 0.125, 0.375, 0.2179], ["P", 0.375, 0.125, 0.2179], ["P", 0.125, 0.875, 0.2179], ["P", 0.375, 0.625, 0.2179], ["P", 0.625, 0.375, 0.2179], ["P", 0.875, 0.125, 0.2179], ["P", 0.625, 0.875, 0.2179], ["P", 0.875, 0.625, 0.2179], ["In", 0.0, 0.25, 0.1744], ["In", 0.25, 0.0, 0.1744], ["In", 0.0, 0.75, 0.1744], ["In", 0.25, 0.5, 0.1744], ["In", 0.5, 0.25, 0.1744], ["In", 0.75, 0.0, 0.1744], ["In", 0.5, 0.75, 0.1744], ["In", 0.75, 0.5, 0.1744], ["P", 0.125, 0.125, 0.1308], ["P", 0.375, 0.375, 0.1308], ["P", 0.125, 0.625, 0.1308], ["P", 0.375, 0.875, 0.1308], ["P", 0.625, 0.125, 0.1308], ["P", 0.875, 0.375, 0.1308], ["P", 0.625, 0.625, 0.1308], ["P", 0.875, 0.875, 0.1308], ["In", 0.0049, 0.9943, 0.0863], ["In", 0.2521, 0.248, 0.0873], ["In", 0.0009, 0.4987, 0.0865], ["In", 0.2533, 0.749, 0.085], ["In", 0.5019, 0.0008, 0.0846], ["In", 0.7487, 0.2518, 0.0867], ["In", 0.5006, 0.4961, 0.086], ["In", 0.7498, 0.7523, 0.0854], ["P", 0.1268, 0.3692, 0.0436], ["P", 0.3692, 0.1239, 0.0429], ["P", 0.1364, 0.8821, 0.0404], ["P", 0.3711, 0.6137, 0.0407], ["P", 0.6162, 0.3624, 0.0422], ["P", 0.8768, 0.1234, 0.0441], ["P", 0.6351, 0.8854, 0.0407], ["P", 0.8701, 0.6174, 0.0449], ["In", 0.0126, 0.2299, 0.0015], ["In", 0.2528, 0.0145, 0.9893], ["In", 0.0148, 0.736, 0.0067], ["In", 0.249, 0.4803, 0.9944], ["In", 0.4851, 0.2404, 0.992], ["In", 0.7556, 0.0269, 0.9919], ["In", 0.5076, 0.7388, 0.0028], ["In", 0.7147, 0.505, 0.9987], ["In", 0.8263, 0.1759, 0.7807], ["In", 0.5158, 0.7531, 0.4919], ["O", 0.4368, 0.5965, 0.5021], ["O", 0.5756, 0.7911, 0.6621], ["In", 0.0774, 0.1068, 0.8295], ["O", 0.0466, 0.6855, 0.629], ["In", 0.119, 0.0332, 0.6474], ["O", 0.7428, 0.0804, 0.6462], ["O", 0.0609, 0.7597, 0.721], ["O", 0.2156, 0.6079, 0.5574], ["O", 0.1146, 0.9933, 0.7066], ["In", 0.5796, 0.7913, 0.7998], ["In", 0.9431, 0.8089, 0.603], ["In", 0.7808, 0.7345, 0.9458], ["O", 0.8836, 0.3566, 0.4759], ["O", 0.3486, 0.4713, 0.8684], ["O", 0.0147, 0.4497, 0.6444], ["O", 0.7454, 0.5316, 0.6386], ["In", 0.2681, 0.5101, 0.5065], ["O", 0.8576, 0.056, 0.9415], ["O", 0.9273, 0.8244, 0.9611], ["O", 0.0093, 0.9792, 0.7931], ["O", 0.1895, 0.4084, 0.7857], ["O", 0.2525, 0.1597, 0.6581], ["In", 0.4546, 0.0114, 0.5353], ["O", 0.6412, 0.6552, 0.4659], ["O", 0.2527, 0.1997, 0.8801], ["O", 0.2577, 0.921, 0.6268], ["In", 0.1409, 0.8176, 0.8479], ["O", 0.1209, 0.3659, 0.8632], ["O", 0.8824, 0.2756, 0.5605], ["In", 0.4621, 0.4775, 0.9233], ["O", 0.4426, 0.3284, 0.8121], ["In", 0.5628, 0.2668, 0.8547], ["O", 0.2976, 0.6218, 0.6977], ["O", 0.2362, 0.41, 0.6129], ["In", 0.8718, 0.9008, 0.8284], ["O", 0.6975, 0.1826, 0.4778], ["In", 0.1258, 0.2586, 0.9176], ["O", 0.6497, 0.8629, 0.9349], ["In", 0.8081, 0.61, 0.5361], ["O", 0.3953, 0.8468, 0.4596], ["O", 0.5954, 0.2439, 0.5513], ["In", 0.7024, 0.9238, 0.6685], ["In", 0.4, 0.8255, 0.6585], ["O", 0.4057, 0.547, 0.768], ["In", 0.3205, 0.0457, 0.8956], ["O", 0.0812, 0.8367, 0.5587], ["O", 0.5744, 0.4365, 0.8716], ["In", 0.6429, 0.6679, 0.6265], ["O", 0.6498, 0.9152, 0.7296], ["In", 0.7437, 0.3163, 0.5203], ["O", 0.3575, 0.6998, 0.6185], ["O", 0.2197, 0.1654, 0.7964], ["O", 0.5944, 0.9016, 0.5137], ["O", 0.8411, 0.8796, 0.4705], ["O", 0.9789, 0.9742, 0.6181], ["In", 0.3559, 0.533, 0.6451], ["O", 0.5256, 0.5634, 0.6706], ["O", 0.1531, 0.7314, 0.7946], ["In", 0.9661, 0.934, 0.7332], ["In", 0.38, 0.058, 0.6199], ["O", 0.99, 0.8738, 0.8731], ["In", 0.3758, 0.3083, 0.5872], ["O", 0.1486, 0.1615, 0.4673], ["O", 0.4173, 0.1577, 0.7403], ["O", 0.8189, 0.346, 0.8763], ["O", 0.8781, 0.7852, 0.7808], ["O", 0.1812, 0.4322, 0.9381], ["O", 0.1953, 0.9302, 0.9333], ["In", 0.0049, 0.4975, 0.9467], ["O", 0.4527, 0.9959, 0.6718], ["O", 0.1111, 0.259, 0.7172], ["O", 0.7219, 0.4661, 0.555], ["O", 0.9275, 0.4994, 0.7939], ["In", 0.4105, 0.2415, 0.6854], ["O", 0.3913, 0.3803, 0.969], ["O", 0.0071, 0.5492, 0.8861], ["In", 0.5651, 0.7527, 0.8936], ["In", 0.2702, 0.3185, 0.8315], ["In", 0.7762, 0.0309, 0.4953], ["O", 0.3131, 0.9046, 0.5424], ["O", 0.1751, 0.6212, 0.4673], ["O", 0.6907, 0.8699, 0.8393], ["In", 0.8329, 0.1676, 0.8925], ["In", 0.0013, 0.6095, 0.6818], ["O", 0.6594, 0.6677, 0.9858], ["O", 0.5061, 0.6844, 0.8398], ["In", 0.7623, 0.7633, 0.7329], ["O", 0.6559, 0.1502, 0.8862], ["O", 0.6489, 0.1899, 0.7976], ["In", 0.2413, 0.7758, 0.5793], ["O", 0.3077, 0.3872, 0.6878], ["O", 0.8651, 0.0887, 0.7291], ["O", 0.8563, 0.6082, 0.7225], ["O", 0.933, 0.1055, 0.4879], ["In", 0.211, 0.122, 0.7345], ["O", 0.7739, 0.0367, 0.559], ["O", 0.837, 0.5456, 0.9526], ["O", 0.626, 0.6768, 0.7565], ["O", 0.2232, 0.9747, 0.8467], ["In", 0.9264, 0.1169, 0.5857], ["O", 0.4809, 0.2173, 0.6292], ["In", 0.0981, 0.5342, 0.5939], ["In", 0.519, 0.977, 0.9494], ["In", 0.0254, 0.2522, 0.5064], ["O", 0.762, 0.8159, 0.6192], ["O", 0.9772, 0.3184, 0.9493], ["In", 0.5418, 0.5061, 0.5462], ["O", 0.8564, 0.8537, 0.6928], ["O", 0.1094, 0.6079, 0.9799], ["O", 0.4469, 0.6577, 0.9324], ["O", 0.3824, 0.096, 0.9509], ["O", 0.607, 0.1111, 0.9758], ["O", 0.6241, 0.6787, 0.563], ["In", 0.9808, 0.7993, 0.5041], ["In", 0.1381, 0.3165, 0.6585], ["O", 0.6223, 0.4349, 0.9491], ["O", 0.3996, 0.8049, 0.7223], ["O", 0.452, 0.1025, 0.4835], ["O", 0.504, 0.9507, 0.7947], ["In", 0.0045, 0.6537, 0.7704], ["O", 0.4571, 0.1085, 0.8511], ["In", 0.7311, 0.4818, 0.9036], ["O", 0.5973, 0.4106, 0.4921], ["O", 0.6334, 0.4387, 0.7832], ["In", 0.188, 0.531, 0.8847], ["O", 0.5656, 0.3194, 0.7022], ["O", 0.1165, 0.4072, 0.4992], ["O", 0.9724, 0.2537, 0.8064], ["O", 0.9399, 0.5308, 0.5688], ["In", 0.4844, 0.5134, 0.822], ["In", 0.6155, 0.4126, 0.6523], ["O", 0.0766, 0.5217, 0.7293], ["In", 0.6274, 0.0365, 0.8371], ["In", 0.4802, 0.9743, 0.732], ["In", 0.031, 0.3615, 0.7586], ["O", 0.8498, 0.7818, 0.5488], ["O", 0.8506, 0.3222, 0.7349], ["In", 0.9591, 0.4128, 0.8477], ["O", 0.489, 0.4511, 0.6056], ["O", 0.999, 0.1914, 0.6431], ["O", 0.3804, 0.3678, 0.4566], ["O", 0.8159, 0.0713, 0.8338], ["O", 0.9188, 0.6384, 0.4879], ["O", 0.2912, 0.9691, 0.7553], ["In", 0.6439, 0.1497, 0.6005], ["O", 0.7166, 0.6573, 0.8943], ["O", 0.7505, 0.2985, 0.6364], ["In", 0.4853, 0.2718, 0.497], ["O", 0.1174, 0.1256, 0.9661], ["O", 0.1019, 0.911, 0.4825], ["O", 0.0811, 0.1355, 0.5544], ["In", 0.4775, 0.6404, 0.7227], ["O", 0.3458, 0.1383, 0.566], ["In", 0.1631, 0.9966, 0.5324], ["In", 0.7797, 0.4784, 0.7557], ["In", 0.0121, 0.969, 0.9281], ["In", 0.3153, 0.7868, 0.9288], ["In", 0.224, 0.8051, 0.74], ["In", 0.2591, 0.4902, 0.7379], ["In", 0.8478, 0.1985, 0.6803], ["In", 0.8527, 0.4172, 0.6044], ["O", 0.5442, 0.9941, 0.5896], ["In", 0.6879, 0.8711, 0.5661], ["O", 0.0132, 0.1292, 0.8865], ["O", 0.3884, 0.3916, 0.5346], ["O", 0.3956, 0.8639, 0.9787], ["O", 0.4352, 0.8957, 0.8976], ["In", 0.5451, 0.2935, 0.7619], ["O", 0.2185, 0.7063, 0.8865], ["In", 0.3497, 0.0404, 0.808]]}, "structure_after_r2scan": {"lattice_angstrom": [[11.81, 0.0, 0.0], [0.0, 11.81, 0.0], [0.0, 0.0, 33.867]], "sites_fractional": [["In", 0.0044, 0.0233, 0.4497], ["In", 0.24, 0.2466, 0.4301], ["In", 0.0163, 0.5299, 0.4554], ["In", 0.2594, 0.7479, 0.4362], ["In", 0.4692, 0.9801, 0.4334], ["In", 0.7728, 0.2619, 0.4296], ["In", 0.4884, 0.4781, 0.4388], ["In", 0.78, 0.7546, 0.4392], ["P", 0.1127, 0.388, 0.3966], ["P", 0.3675, 0.1183, 0.3887], ["P", 0.1224, 0.8795, 0.3988], ["P", 0.3837, 0.6194, 0.3936], ["P", 0.6293, 0.3776, 0.3913], ["P", 0.8896, 0.1202, 0.3927], ["P", 0.6312, 0.8762, 0.3973], ["P", 0.8889, 0.6195, 0.3955], ["In", 0.0052, 0.2563, 0.3492], ["In", 0.2406, 0.9908, 0.3482], ["In", 0.0043, 0.7524, 0.351], ["In", 0.2478, 0.4979, 0.3505], ["In", 0.5012, 0.2497, 0.3489], ["In", 0.7513, 0.0008, 0.3501], ["In", 0.5055, 0.752, 0.3503], ["In", 0.7559, 0.5057, 0.3493], ["P", 0.125, 0.125, 0.3051], ["P", 0.375, 0.375, 0.3051], ["P", 0.125, 0.625, 0.3051], ["P", 0.375, 0.875, 0.3051], ["P", 0.625, 0.125, 0.3051], ["P", 0.875, 0.375, 0.3051], ["P", 0.625, 0.625, 0.3051], ["P", 0.875, 0.875, 0.3051], ["In", 0.0, 0.0, 0.2615], ["In", 0.25, 0.25, 0.2615], ["In", 0.0, 0.5, 0.2615], ["In", 0.25, 0.75, 0.2615], ["In", 0.5, 0.0, 0.2615], ["In", 0.75, 0.25, 0.2615], ["In", 0.5, 0.5, 0.2615], ["In", 0.75, 0.75, 0.2615], ["P", 0.125, 0.375, 0.2179], ["P", 0.375, 0.125, 0.2179], ["P", 0.125, 0.875, 0.2179], ["P", 0.375, 0.625, 0.2179], ["P", 0.625, 0.375, 0.2179], ["P", 0.875, 0.125, 0.2179], ["P", 0.625, 0.875, 0.2179], ["P", 0.875, 0.625, 0.2179], ["In", 0.0, 0.25, 0.1744], ["In", 0.25, 0.0, 0.1744], ["In", 0.0, 0.75, 0.1744], ["In", 0.25, 0.5, 0.1744], ["In", 0.5, 0.25, 0.1744], ["In", 0.75, 0.0, 0.1744], ["In", 0.5, 0.75, 0.1744], ["In", 0.75, 0.5, 0.1744], ["P", 0.125, 0.125, 0.1308], ["P", 0.375, 0.375, 0.1308], ["P", 0.125, 0.625, 0.1308], ["P", 0.375, 0.875, 0.1308], ["P", 0.625, 0.125, 0.1308], ["P", 0.875, 0.375, 0.1308], ["P", 0.625, 0.625, 0.1308], ["P", 0.875, 0.875, 0.1308], ["In", 0.0021, 0.9967, 0.0862], ["In", 0.2494, 0.2503, 0.0872], ["In", 0.9972, 0.5021, 0.0865], ["In", 0.25, 0.7508, 0.0848], ["In", 0.4967, 0.0056, 0.0851], ["In", 0.7465, 0.2536, 0.0871], ["In", 0.4968, 0.4993, 0.0858], ["In", 0.7485, 0.7533, 0.0857], ["P", 0.1212, 0.3705, 0.0431], ["P", 0.3625, 0.1251, 0.0415], ["P", 0.13, 0.8826, 0.0392], ["P", 0.3646, 0.6146, 0.0396], ["P", 0.6131, 0.3645, 0.042], ["P", 0.8697, 0.1234, 0.0437], ["P", 0.6312, 0.8893, 0.0414], ["P", 0.8634, 0.6167, 0.0436], ["In", 0.0031, 0.2335, 0.0015], ["In", 0.241, 0.0164, 0.9883], ["In", 0.0038, 0.739, 0.0057], ["In", 0.2373, 0.4819, 0.9927], ["In", 0.4798, 0.248, 0.9936], ["In", 0.7415, 0.0308, 0.9925], ["In", 0.5009, 0.7484, 0.0054], ["In", 0.7043, 0.5083, 0.9974], ["In", 0.8036, 0.177, 0.7801], ["In", 0.521, 0.7424, 0.4977], ["O", 0.4265, 0.5905, 0.5016], ["O", 0.5479, 0.776, 0.6684], ["In", 0.0555, 0.109, 0.8288], ["O", 0.003, 0.6823, 0.6356], ["In", 0.0956, 0.0306, 0.6444], ["O", 0.7024, 0.0814, 0.6503], ["O", 0.0411, 0.781, 0.7264], ["O", 0.2153, 0.5966, 0.5633], ["O", 0.0833, 0.01, 0.7039], ["In", 0.5535, 0.7976, 0.7949], ["In", 0.913, 0.8059, 0.606], ["In", 0.7642, 0.738, 0.9443], ["O", 0.8604, 0.3541, 0.4744], ["O", 0.3262, 0.4707, 0.8631], ["O", 0.9901, 0.4453, 0.6363], ["O", 0.7275, 0.5352, 0.6368], ["In", 0.2507, 0.5107, 0.5095], ["O", 0.8371, 0.0592, 0.9405], ["O", 0.9119, 0.8274, 0.9605], ["O", 0.9802, 0.9845, 0.7922], ["O", 0.1691, 0.4121, 0.7806], ["O", 0.231, 0.1546, 0.6548], ["In", 0.4444, 0.9966, 0.533], ["O", 0.6729, 0.6726, 0.4803], ["O", 0.2243, 0.1949, 0.8756], ["O", 0.2363, 0.9142, 0.627], ["In", 0.1167, 0.817, 0.8518], ["O", 0.1004, 0.3678, 0.8606], ["O", 0.8625, 0.286, 0.558], ["In", 0.4495, 0.4796, 0.9226], ["O", 0.4194, 0.3284, 0.8087], ["In", 0.5393, 0.2714, 0.8524], ["O", 0.2856, 0.6219, 0.6889], ["O", 0.2202, 0.3969, 0.6097], ["In", 0.8466, 0.9012, 0.828], ["O", 0.6728, 0.1796, 0.4754], ["In", 0.106, 0.2602, 0.9156], ["O", 0.6317, 0.8634, 0.9322], ["In", 0.7791, 0.625, 0.5291], ["O", 0.4021, 0.8352, 0.4636], ["O", 0.578, 0.245, 0.5492], ["In", 0.6637, 0.9226, 0.6711], ["In", 0.3662, 0.8124, 0.6616], ["O", 0.3847, 0.5456, 0.7627], ["In", 0.2968, 0.044, 0.8944], ["O", 0.0575, 0.77, 0.5657], ["O", 0.5534, 0.4405, 0.8695], ["In", 0.6129, 0.669, 0.6251], ["O", 0.6177, 0.9104, 0.7333], ["In", 0.7262, 0.3204, 0.5168], ["O", 0.3542, 0.7038, 0.6142], ["O", 0.1927, 0.1709, 0.7933], ["O", 0.5969, 0.9125, 0.5115], ["O", 0.8525, 0.8986, 0.4694], ["O", 0.9699, 0.9716, 0.6082], ["In", 0.3343, 0.5301, 0.6368], ["O", 0.5051, 0.5552, 0.6661], ["O", 0.1302, 0.7279, 0.7986], ["In", 0.9435, 0.9403, 0.7323], ["In", 0.3604, 0.0474, 0.6182], ["O", 0.9651, 0.8801, 0.8732], ["In", 0.3507, 0.2996, 0.5828], ["O", 0.1394, 0.1593, 0.4729], ["O", 0.3915, 0.1609, 0.7358], ["O", 0.7998, 0.3479, 0.8749], ["O", 0.8506, 0.779, 0.7823], ["O", 0.168, 0.4325, 0.9356], ["O", 0.178, 0.9296, 0.9309], ["In", 0.9909, 0.5011, 0.9461], ["O", 0.4348, 0.9819, 0.6705], ["O", 0.0865, 0.2682, 0.7122], ["O", 0.6972, 0.474, 0.5514], ["O", 0.907, 0.5017, 0.7921], ["In", 0.3884, 0.2446, 0.6809], ["O", 0.38, 0.3825, 0.9682], ["O", 0.9897, 0.5512, 0.8847], ["In", 0.549, 0.7561, 0.8892], ["In", 0.2468, 0.3237, 0.8281], ["In", 0.7547, 0.0321, 0.4967], ["O", 0.2934, 0.91, 0.5416], ["O", 0.1728, 0.6248, 0.4692], ["O", 0.6629, 0.8716, 0.8369], ["In", 0.8093, 0.1685, 0.8915], ["In", 0.9494, 0.5767, 0.6783], ["O", 0.6461, 0.6701, 0.9847], ["O", 0.4864, 0.687, 0.8352], ["In", 0.7407, 0.7625, 0.7332], ["O", 0.6322, 0.1551, 0.8845], ["O", 0.6254, 0.191, 0.7951], ["In", 0.2314, 0.78, 0.5767], ["O", 0.2855, 0.3867, 0.6844], ["O", 0.8383, 0.0925, 0.7281], ["O", 0.8258, 0.6052, 0.7213], ["O", 0.9114, 0.115, 0.495], ["In", 0.1856, 0.1323, 0.7312], ["O", 0.7533, 0.0482, 0.5617], ["O", 0.8226, 0.5498, 0.9504], ["O", 0.6048, 0.6726, 0.755], ["O", 0.1982, 0.9741, 0.8441], ["In", 0.9155, 0.1234, 0.5799], ["O", 0.4549, 0.2073, 0.6251], ["In", 0.0614, 0.5667, 0.5891], ["In", 0.5044, 0.9809, 0.9467], ["In", 0.0032, 0.2685, 0.5065], ["O", 0.7319, 0.8178, 0.6222], ["O", 0.9635, 0.3226, 0.9494], ["In", 0.5193, 0.4874, 0.5421], ["O", 0.8265, 0.8616, 0.6938], ["O", 0.0981, 0.6094, 0.9785], ["O", 0.432, 0.6568, 0.9268], ["O", 0.3643, 0.0944, 0.9481], ["O", 0.592, 0.1122, 0.9751], ["O", 0.5963, 0.7003, 0.5621], ["In", 0.9764, 0.8064, 0.5112], ["In", 0.1153, 0.3123, 0.6521], ["O", 0.6093, 0.4355, 0.9479], ["O", 0.3694, 0.8008, 0.7263], ["O", 0.428, 0.0892, 0.4825], ["O", 0.473, 0.9559, 0.7942], ["In", 0.9841, 0.6584, 0.7688], ["O", 0.4336, 0.1144, 0.85], ["In", 0.7142, 0.4854, 0.902], ["O", 0.5796, 0.4045, 0.4878], ["O", 0.6076, 0.4373, 0.7818], ["In", 0.1706, 0.5323, 0.8828], ["O", 0.5457, 0.3159, 0.6988], ["O", 0.0923, 0.4225, 0.5], ["O", 0.9496, 0.2569, 0.804], ["O", 0.9054, 0.5488, 0.5654], ["In", 0.4593, 0.5165, 0.8188], ["In", 0.5978, 0.4114, 0.6495], ["O", 0.0523, 0.5284, 0.7257], ["In", 0.6012, 0.0391, 0.8359], ["In", 0.4479, 0.9759, 0.7317], ["In", 0.0087, 0.3651, 0.7562], ["O", 0.8275, 0.795, 0.5494], ["O", 0.8289, 0.3282, 0.7321], ["In", 0.939, 0.416, 0.8463], ["O", 0.4691, 0.4412, 0.6017], ["O", 0.9717, 0.1872, 0.6402], ["O", 0.3768, 0.3418, 0.4512], ["O", 0.7898, 0.0719, 0.8329], ["O", 0.9139, 0.657, 0.4861], ["O", 0.2645, 0.9792, 0.7535], ["In", 0.6264, 0.1506, 0.5992], ["O", 0.6996, 0.66, 0.8922], ["O", 0.7281, 0.2973, 0.6319], ["In", 0.4806, 0.2546, 0.4927], ["O", 0.1005, 0.1249, 0.9642], ["O", 0.0882, 0.9305, 0.4947], ["O", 0.0732, 0.1648, 0.5556], ["In", 0.4621, 0.6394, 0.7183], ["O", 0.3229, 0.1284, 0.5621], ["In", 0.1815, 0.0551, 0.5251], ["In", 0.7552, 0.4782, 0.7567], ["In", 0.9934, 0.9745, 0.9289], ["In", 0.3035, 0.7863, 0.9286], ["In", 0.1994, 0.8152, 0.748], ["In", 0.2371, 0.4949, 0.7318], ["In", 0.8219, 0.1967, 0.6782], ["In", 0.8269, 0.423, 0.5988], ["O", 0.5244, 0.9917, 0.5888], ["In", 0.6713, 0.8778, 0.5679], ["O", 0.9894, 0.1337, 0.8852], ["O", 0.3668, 0.379, 0.5294], ["O", 0.3857, 0.8646, 0.9775], ["O", 0.417, 0.8971, 0.8951], ["In", 0.521, 0.2932, 0.7589], ["O", 0.1992, 0.7063, 0.8884], ["In", 0.3228, 0.0496, 0.8074]]}, "definitions": "The barrier for holes is the channel's valence edge less the insulator's, and that for electrons is the insulator's conduction edge less the channel's. By our own rule, the glass's valence edge passes over one filled level for every 20 anions, which in oxides usually puts it 0.2 to 0.7 eV under the highest, and with nitrogen can put it further. Its conduction edge passes over up to as many empty levels that are spread over fewer than ten atoms.", "notes_on_the_results": {"why_null": "Most of this design's stacks have no gap, so charge can cross their interfaces and pin the line-up. The mean barriers are left null, as are those of each stack with no gap."}, "run_times": ["r²SCAN and HSE06 on the channel's crystal in our DFT code (8 atoms): 28 s on 16 vCPUs (AMD EPYC).", "melt, quench and vibrations of the glass with PET-MAD, 6 runs (115 atoms): 1,498 to 3,510 s each on 4 vCPUs (AMD EPYC, Intel Xeon).", "r²SCAN relaxation of the glass in our DFT code, 6 runs (115 atoms): 99 to 531 s each on 16 vCPUs (AMD EPYC, Intel Xeon).", "levels of the glass in our DFT code, once with HSE06 and twice with dielectric-dependent PBE0, 6 runs (115 atoms): 359 to 813 s each on 16 vCPUs (AMD EPYC, Intel Xeon).", "melt and quench of the insulator on the channel with PET-MAD, 10 runs (260 atoms): 1,040 to 4,468 s each on 16 vCPUs (AMD EPYC, Intel Xeon).", "r²SCAN relaxation of the stack in our DFT code, 10 runs (260 atoms): 276 to 1,397 s each on 16 vCPUs (AMD EPYC, Intel Xeon)."]}